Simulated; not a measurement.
{"formula": "ScGe3", "space_group": "Cmcm", "property": "Raman spectrum", "method": {"name": "harmonic modes at Γ, from force constants by perturbation theory in r²SCAN", "program": "The DFT code, with our own scripts for the modes and their symmetries", "known_error": "In our tests on 8 metals, half of 23 measured Raman lines were met within 2.1%, but three were 13 to 15% off."}, "notes": ["Only a few kinds of bond are examined in naming a mode's motion, so it may also stretch others.", "The lines' areas aren't calculated.", "The k-points can move a metal's low modes far: in our tests a denser mesh raised one by half in one metal, and made a large imaginary one real in another."], "caution": "Some of these results are doubtful; see the notes after them.", "structure": {"cell": {"a": 3.878, "b": 19.889, "c": 3.831}, "sites": [["Sc", "4c", 0, 0.0812, 0.25], ["Ge", "4c", 0, 0.4585, 0.25], ["Ge", "4c", 0, 0.6865, 0.25], ["Ge", "4c", 0, 0.812, 0.25]], "relaxed_in": "r²SCAN", "starting_structure": "a calculated one from the Alexandria database"}, "values": {"lines_allowed_by_symmetry": 12, "strongest_line_cm-1": null, "strongest_line_percent_of_area": null, "strongest_line_efficiency_1e-9_per_cm_per_sr": null, "total_efficiency_1e-9_per_cm_per_sr": null, "lines": [{"frequency_cm-1": 71, "symmetry": "B3g", "kinetic_energy_and_motion": "Ge 98%"}, {"frequency_cm-1": 72, "symmetry": "B1g", "kinetic_energy_and_motion": "Ge 97%"}, {"frequency_cm-1": 110, "symmetry": "B1g", "kinetic_energy_and_motion": "Ge 80%, Sc 20%"}, {"frequency_cm-1": 118, "symmetry": "Ag", "kinetic_energy_and_motion": "Ge 100%"}, {"frequency_cm-1": 141, "symmetry": "B3g", "kinetic_energy_and_motion": "Ge 80%, Sc 20%; stretches Ge–Ge"}, {"frequency_cm-1": 141, "symmetry": "B1g", "kinetic_energy_and_motion": "Ge 100%; stretches Ge–Ge"}, {"frequency_cm-1": 175, "symmetry": "B3g", "kinetic_energy_and_motion": "Ge 59%, Sc 41%; stretches Ge–Ge"}, {"frequency_cm-1": 176, "symmetry": "Ag", "kinetic_energy_and_motion": "Sc 59%, Ge 41%"}, {"frequency_cm-1": 202, "symmetry": "Ag", "kinetic_energy_and_motion": "Ge 93%; stretches Ge–Ge"}, {"frequency_cm-1": 228, "symmetry": "B1g", "kinetic_energy_and_motion": "Sc 76%, Ge 24%"}, {"frequency_cm-1": 254, "symmetry": "B3g", "kinetic_energy_and_motion": "Ge 63%, Sc 37%; stretches Ge–Ge"}, {"frequency_cm-1": 261, "symmetry": "Ag", "kinetic_energy_and_motion": "Ge 66%, Sc 34%"}], "optical_modes_by_where_symmetry_allows_them": {"Raman": "4Ag + 4B1g + 4B3g", "infrared": "3B1u + 3B2u + 3B3u"}}, "ground_state": {"method": "r²SCAN", "program": "dft", "energy_above_hull_meV_per_atom": 63, "magnetic_order": "none"}, "notes_on_the_results": {"notes": ["In r²SCAN the crystal has no gap, so any laser would be in resonance.", "A separate calculation of its harmonic spectrum, by frozen waves, found no imaginary mode at its own wavevectors."]}, "run_times": {"this_property": ["r²SCAN DFPT Γ-point phonons with their ground state (8 atoms, 640 k-points): 20 min on 16 vCPUs (Intel Xeon)."]}}